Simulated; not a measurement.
{"formula": "RhVO4", "space_group": "I4_1md", "property": "dielectric response", "method": {"name": "r²SCAN perturbation theory, at 0 K", "program": "dft", "known_error": "In our tests against measurements, in r²SCAN, electronic permittivities over 5, in transition metals' compounds, were typically 16% too high (12 crystals)."}, "notes": ["In our tests on crystals that have gaps under 1.5 eV and no Pb or Bi, the electronic permittivity was up to 40% off.", "The indices and the reflectance, at normal incidence, hold well below the gap and above the vibrations, and the polarisability is by Clausius and Mossotti's relation. A single permittivity is a mean over directions, and the single index and the reflectance follow from the mean electronic permittivity. The principal indices are listed lowest first, and the birefringence is their spread.", "Tensors have x along a and y in the plane of a and b, and a Born tensor is that of the atom at its site's listed position, with a row for each direction of the field. An element's sites are numbered in the structure's order.", "The listed frequencies are harmonic, at Γ and transverse, with each degenerate set given once, and a negative one is imaginary. Stability away from Γ wasn't calculated."], "caution": "Some of these results are doubtful; see the notes after them.", "values": {"static_permittivity": null, "electronic_permittivity": 15.6, "ionic_permittivity": null, "refractive_index": 3.95, "principal_refractive_indices": [3.865, 3.865, 4.106], "birefringence": 0.241, "reflectance_below_the_gap": 0.355, "electronic_polarisability_Å3_per_formula_unit": 12.0, "static_permittivity_tensor": null, "electronic_permittivity_tensor": [[14.9, 0, 0], [0, 14.9, 0], [0, 0, 16.9]], "born_charges_e": [{"site": "Rh", "mean": 0.88, "tensor": [[0.12, 0, 0], [0, 0.6, 0], [0, 0, 1.92]]}, {"site": "V", "mean": 8.02, "tensor": [[7.64, 0, 0], [0, 7.95, 0], [0, 0, 8.48]]}, {"site": "O1", "mean": -2.99, "tensor": [[-0.79, 0, 0], [0, -4.63, -1.45], [0, -1.23, -3.53]]}, {"site": "O2", "mean": -1.46, "tensor": [[-0.69, 0, 0], [0, -2.04, 1.24], [0, 0, -1.67]]}], "infrared_active_frequencies_cm-1": [-148, 204, 284, 311, 359, 379, 482, 485, 509, 539, 557, 617, 739, 804], "permittivity_that_each_adds": null, "other_optical_frequencies_cm-1": [138, 218, 294, 327, 333, 418, 513, 607, 683, 809], "highest_polar_longitudinal_frequency_cm-1": 811}, "structure": {"cell": {"a": 6.483, "c": 5.781}, "sites": [["Rh", "4a", 0, 0, 0], ["V", "4a", 0, 0, 0.5186], ["O", "8b", 0, 0.3096, 0.5218], ["O", "8b", 0, 0.299, 0.9826]], "relaxed_in": "r²SCAN", "starting_structure": "a calculated one from the Alexandria database"}, "ground_state": {"method": "r²SCAN", "program": "dft", "energy_above_hull_meV_per_atom": 24, "magnetic_order": "none"}, "notes_on_the_results": {"notes": ["The least direct gap is only 0.40 eV in r²SCAN, whose gaps are usually too narrow, so the electronic permittivity and the figures that grow with it may be too large. In our tests r²SCAN's ε∞ was 7% above measurement in GaAs, but 29% in Cu₂O, whose band edge has d states.", "The static permittivity is too unsure to count as a result. A vibration at Γ is imaginary, at 148i cm⁻¹, so in r²SCAN the crystal would distort, unless zero-point motion or heat holds it. The ions' response holds only at a minimum. Moving the atoms along the vibration at 148i cm⁻¹ would lower the space group to Cc or Cm, or further, depending on how its components are combined. From the electrons and the real vibrations alone, the static permittivity would be 20.3 in the plane of a and b and 31.4 along c, with a mean of 24.0. That leaves out a polar vibration that came out imaginary or at zero, so a real crystal's value may be far higher for a field along that vibration's dipole.", "The lowest optical vibration's kinetic energy is 65% V, 20% O and 15% Rh, and the highest one's 95% O.", "By site, the lowest vibration's kinetic energy is 65% V, 18% O1 and 15% Rh.", "The remaining notes are on the crystal's structure and ground state.", "The crystal lies 24 meV per atom above another structure of this formula, one from our own calculations in space group Cmcm.", "In r²SCAN, a gap as narrow as this crystal's is often half the real one, or less."]}, "run_times": {"this_property": ["r²SCAN DFPT Γ-point phonons, permittivity and Born charges with their ground state (12 atoms, 7×7×7 k-mesh, further k-points of its own for the field's response): 70 s on 16 vCPUs (AMD EPYC)."]}}